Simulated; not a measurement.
{"formula": "SbO2", "space_group": "Pna2_1", "property": "lattice thermal conductivity", "of": {"temperature_K": 600}, "method": {"name": "the phonons' Boltzmann equation with three-phonon, four-phonon and isotope scattering, and wave-like tunnelling between branches, on forces from r²SCAN", "program": "The DFT code, phono3py 4.13 and FourPhonon 1.3, with our own scripts for the force constants", "known_error": "In our test of r²SCAN near 300 K on 44 crystals that are bonded in three dimensions, it lay typically 13% above single crystals' measured values and 50% above polycrystals', and one in ten was off by a factor of 2."}, "notes": ["The conductivity is a mean over directions, for the perfect lattice as it is at 0 K, whether or not that survives to this temperature.", "The force constants were fitted to the forces in 70 randomly displaced supercells, with Born charges found by perturbation theory with r²SCAN.", "The strongest bonds set the cubic forces' share, which says little of a loosely held atom.", "The carriers' medians are weighted by the heat that each mode carries, and that of the free path needn't be the product of the other two. These medians follow whichever modes still carry the heat, so more scattering can raise them.", "Branches are counted from the lowest at each wavevector.", "The phonons' mesh has 243 wavevectors, and a listed mode's share of the heat is that of all its equivalent wavevectors together. The modes nearest Γ also stand for the longer waves that the mesh misses, so their shares, and those of the lowest frequencies, depend on the mesh.", "Tunnelling between branches is in the conductivity, and is left out of the shares of the heat and of the medians.", "An element's sites are numbered in the order in which the structure lists them.", "Wavevectors q are in the reciprocal axes of the conventional cell.", "The values leave out spin–orbit coupling.", "The remaining notes are on the crystal's structure and ground state.", "The gap in r²SCAN is typically 20 to 30% too narrow, by our tests."], "structure": {"cell": {"a": 5.458, "b": 4.839, "c": 11.852}, "sites": [["Sb", "4a", 0.0228, 0.0378, 0], ["Sb", "4a", 0.1303, 0.5011, 0.2485], ["O", "4a", 0.0772, 0.8011, 0.8051], ["O", "4a", 0.1502, 0.6658, 0.4064], ["O", "4a", 0.1537, 0.2976, 0.6925], ["O", "4a", 0.1811, 0.34, 0.0942]], "relaxed_in": "r²SCAN", "starting_structure": "a measured one from the Crystallography Open Database"}, "values": {"conductivity_W_per_m_K": 3.0, "conductivity_by_axis_W_per_m_K": {"a": 3.6, "b": 2.8, "c": 2.5}, "isotopically_pure_conductivity_W_per_m_K": 3.0, "conductivity_in_100_nm_grains_W_per_m_K": 2.4, "conductivity_by_axis_within_one_100_nm_grain_W_per_m_K": {"a": 3.0, "b": 2.0, "c": 2.2}, "frequency_below_which_heat_is_carried_in_100_nm_grains_cm-1": {"50%": 71, "90%": 285}, "percent_of_heat_by_the_lowest_three_branches_in_100_nm_grains": 50, "lattice_thermal_diffusivity_mm2_per_s": 1.0, "isochoric_heat_capacity_MJ_per_m3_K": 2.93, "heat_carriers": {"median_free_path_nm": 17, "median_speed_km_per_s": 2.7, "median_lifetime_ps": 6.6, "percent_of_heat_capacity_that_carries_half_the_heat": 0.63}, "frequency_below_which_heat_is_carried_cm-1": {"50%": 56, "90%": 228}, "percent_of_heat_by_frequency_cm-1": {"0 to 50": 45, "50 to 100": 22, "100 to 150": 14, "150 to 200": 7, "200 to 250": 3, "250 to 300": 2, "300 to 350": 1, "350 to 400": 1, "over 400": 5}, "percent_of_heat_by_branch": {"1": 25, "2": 23, "3": 13, "4": 2, "5": 2, "6": 1, "7 to 72": 34}, "modes_that_carry_the_most_heat": [{"branch": 3, "at": "q = (0, 1/9, 0)", "equivalent_wavevectors": 2, "frequency_cm-1": 39, "speed_km_per_s": 4.9, "lifetime_ps": 32, "percent_of_heat": 6.3}, {"branch": 1, "at": "q = (0, 1/9, 1/3)", "equivalent_wavevectors": 4, "frequency_cm-1": 38, "speed_km_per_s": 3.0, "lifetime_ps": 23, "percent_of_heat": 3.4}, {"branch": 3, "at": "q = (1/9, 0, 0)", "equivalent_wavevectors": 2, "frequency_cm-1": 38, "speed_km_per_s": 5.2, "lifetime_ps": 16, "percent_of_heat": 3.0}, {"branch": 2, "at": "q = (1/9, 1/9, 1/3)", "equivalent_wavevectors": 8, "frequency_cm-1": 50, "speed_km_per_s": 3.2, "lifetime_ps": 9.9, "percent_of_heat": 2.8}, {"branch": 2, "at": "q = (1/9, 0, 0)", "equivalent_wavevectors": 2, "frequency_cm-1": 27, "speed_km_per_s": 3.8, "lifetime_ps": 29, "percent_of_heat": 2.8}, {"branch": 1, "at": "q = (1/9, 1/9, 1/3)", "equivalent_wavevectors": 8, "frequency_cm-1": 40, "speed_km_per_s": 2.7, "lifetime_ps": 13, "percent_of_heat": 2.7}, {"branch": 2, "at": "q = (1/9, 1/9, 0)", "equivalent_wavevectors": 4, "frequency_cm-1": 31, "speed_km_per_s": 2.9, "lifetime_ps": 23, "percent_of_heat": 2.6}, {"branch": 2, "at": "q = (1/9, 0, 1/3)", "equivalent_wavevectors": 4, "frequency_cm-1": 41, "speed_km_per_s": 3.4, "lifetime_ps": 14, "percent_of_heat": 2.6}], "heat_capacity_weighted_anharmonic_linewidth_percent_of_frequency": 3.7, "cubic_forces_at_classical_thermal_displacements_percent_of_harmonic": 19, "four_phonon_percent_of_heat_carrying_phonons_scattering": 11, "tunnelling_percent_of_conductivity": 21}, "ground_state": {"method": "r²SCAN", "program": "dft", "energy_above_hull_meV_per_atom": 0, "magnetic_order": "none"}, "notes_on_the_results": {"notes": ["The conductivity would be 10% higher without four-phonon scattering, and 1% lower in the relaxation-time approximation.", "Our own correction for the longest sound waves, which phono3py's mesh samples poorly, gives 12% of the conductivity.", "The grains' walls are taken to scatter every phonon. The conductivity in grains includes 0.62 W/(m K) of tunnelling, which was calculated again with the walls' scattering added to the modes' widths. The values by axis within one grain include tunnelling.", "Tunnelling isn't calculated again for the mean values without four-phonon scattering and with one isotope of each element, but is held at 0.62 W/(m K).", "By the fitted force constants, the lowest optical mode at Γ is 56 cm⁻¹, with 85% of its kinetic energy on Sb (55% on Sb1 and 30% on Sb2) and 15% on O; and the lowest mode of the waves that double the cell, at q = (0, 0, 1/2), is 39 cm⁻¹, moving the atoms mostly along b, with 81% of its kinetic energy on Sb (42% on Sb1 and 38% on Sb2) and 19% on O. Under 40 cm⁻¹ the fit can be off by tens of cm⁻¹, and can hide a weak instability. A mode can be low because its atoms are heavy, so these shares needn't show which atom is held most loosely.", "A separate calculation of its harmonic spectrum, by frozen waves, found no imaginary mode at its own wavevectors."]}, "run_times": {"this_property": ["Drawing of randomly displaced supercells: 3 s on 4 vCPUs (AMD EPYC).", "r²SCAN single point, 72 runs: from 6 s (96 atoms, 2 k-points) to 39 s (120 atoms, 2×2×2 k-mesh) on 16 vCPUs (AMD EPYC), summing to 16 min.", "r²SCAN single point, 2 runs (72 atoms, 3 k-points): 20 s each on 4 vCPUs (AMD EPYC).", "r²SCAN DFPT permittivity and Born charges with their ground state (24 atoms, 48 k-points, further k-points of its own for the field's response): 29 s on 16 vCPUs (AMD EPYC).", "phono3py and FourPhonon, phonon Boltzmann transport with three-phonon scattering and randomly sampled four-phonon processes, after a fit of force constants to given forces (24 atoms, 243 three-phonon q-points): 11 min on 16 vCPUs (Intel Xeon).", "Together these used 7.2 vCPU-hours."]}}